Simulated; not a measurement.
{"step": "HCl* → Cl* + H*", "face": "RuAl(110)", "about": "Part of a network of reactions for the thermal atomic layer deposition of RuAl on itself. The slab was cut from the crystal at rev-vdW-DF2's lattice (a = 2.993 Å), and is 6.3 Å thick, with its lowest 50% of atoms held and Al and Ru outermost. In rev-vdW-DF2 its surface energy is 42% above that of the lowest face that was tried, (100), at chemical potentials midway between those of the film's equilibria with its two neighbouring solids. In rev-vdW-DF2's tests of this slab with Cl, CO and an adatom, a finer k-mesh than the energies' moved an energy of adsorption by up to 0.007 eV (0.4%), a wider cell (where the site was the same) by 0.01 eV (0.6%), and more held layers by 0.05 eV (2.7%), where the percentages are of those energies' mean size. The clean slab has no moment in rev-vdW-DF2, but r²SCAN+rVV10 has a magnetic state that is 1 meV an atom lower, which isn't used.", "method": "Plane-wave PAW DFT in our DFT code. rev-vdW-DF2 made the structures and vibrations, from starts that learned potentials proposed, and r²SCAN+rVV10, optB88-vdW and RPBE are single points on those structures. optB88-vdW is close kin to rev-vdW-DF2, so their agreement shows little, and RPBE has no dispersion, so it binds large fragments too weakly. A star marks what is adsorbed. Each fragment is alone in its cell on a clean face, where a film that grows is crowded and rough. Energies are electronic, with no zero-point energy unless they say so. The slab is Al32Ru32, with its lowest 32 atoms held, in a cell of 1.01 nm² by 22.5 Å, with a dipole correction. Its k-mesh is 2×2 shifted for structures and 3×3 for energies, which are extrapolated from a Gaussian smearing of 0.2 eV. Each energy had a search for lower electronic states. rev-vdW-DF2's also tested for a magnet, and the other methods have spin only where it found one. Wavenumbers are with the slab held still, so by the reduced mass the stretch of a bond to one of its atoms is too low, by up to about half where that atom is much the lighter. Reactants and products are each at their lowest found, and apart, from runs that aren't among those timed here. Free molecules and solids were relaxed in rev-vdW-DF2 too, in cells and meshes of their own, and each method has one cutoff for them and the slab. Atoms count as bonded within 1.22 times the sum of their covalent radii plus 0.1 Å, and hollows of different stacking aren't told apart.", "search": "The learned potential PET-MAD began 18 scans and 40 guesses with the bonds half made, and refined the lowest, which it also tried at 24 other places. Another learned potential climbed from 32 copies of the lowest tops. DFT tried 3 of the lowest paths, and a lower one may exist. Moves between sites and conformers are taken to be faster than the step. One calculator jumped between all these structures, which is the likely cause of any warning on its trajectory's energy.", "known_errors": ["Against 15 barriers of small molecules on Ru, Rh, Ir and NiAl, derived from measurements (three are those of functionals that match molecular beams, one of them RPBE), the mean absolute error was 0.41 eV (46% of the mean size) in rev-vdW-DF2, 0.50 (55%) in r²SCAN+rVV10, 0.35 (39%) in optB88-vdW and 0.16 (18%) in RPBE. On average rev-vdW-DF2 put the 7 from the gas 0.56 eV (77%) too low, the 5 splittings on the surface 0.29 eV (31%) too low and the 3 recombinations 0.28 eV (22%) too high. In rev-vdW-DF2, 29 differences between them of over 0.2 eV (0.87 on average) were 58% off, and 86% had the right sign. So rev-vdW-DF2 missed our pass mark (0.2 eV and 25%, with differences under 50% off and 85% right in sign). RPBE met it. Trends between faces are barely tested. No measured case had a halogen, a precursor or a large ligand, or was on Mo or a silicide.", "A random 162 steps were searched again on PET-MAD alone, about three times as hard and from another seed. In rev-vdW-DF2 its top was over 0.1 eV lower (about 14% of a typical barrier) in 24, and that much higher in 11. Only 10 of the lower ones were converged saddles that lead to the products, and those were at most 0.5 eV lower.", "As a test of the program alone, VASP made r²SCAN+rVV10 single points on the same structures for 1099 steps of smaller fragments without spin. Its barriers differed from our DFT code's by a mean 0.004 eV (0.6% of their mean size), and by at most 0.03."], "outcome": "The top is a saddle that was converged on DFT's forces, with a negative curvature along its mode. DFT relaxations from its two sides gave the structures before and after it. Those could stop at 0.05 eV/Å, so either may be a shelf and no true minimum. The saddle's mode hardly changes the reacting Cl–H distance, so it's mainly another motion, such as a turn, a slide or an approach to the slab.", "top_above_the_reactants_eV": {"rev-vdW-DF2": 0.01, "r²SCAN+rVV10": 0.03, "optB88-vdW": 0.02, "RPBE": 0.02, "range": "0.02 eV, of values near zero (0.02 eV without RPBE)"}, "top_above_the_free_molecule_eV": {"rev-vdW-DF2": -0.4, "r²SCAN+rVV10": -0.47, "optB88-vdW": -0.4, "RPBE": 0.03, "range": "0.50 eV, 154% of their mean size (0.07 eV without RPBE)", "signs": "too near zero to tell"}, "reaction_energy_eV": {"rev-vdW-DF2": -1.66, "r²SCAN+rVV10": -1.85, "optB88-vdW": -1.62, "RPBE": -1.47, "range": "0.38 eV, 23% of their mean size (0.23 eV without RPBE)", "signs": "agree"}, "rates": {"about": "By transition-state theory, at kT/h over the highest in free energy of the top and the two sides, with no tunnelling, diffusion or count of equivalent paths. Where two fragments meet, a constant is per site, and is to be multiplied by both coverages. The adsorbate's atoms vibrate harmonically on a rigid slab, with imaginary modes and those under 50 cm⁻¹ raised to that, which understates the entropy of what is loosely bound.", "°C": [200, 300, 400], "forward": {"rev-vdW-DF2_zero_point_change_to_the_top_eV": -0.03, "rev-vdW-DF2_prefactor_over_the_top_at_300_°C_per_s": "5.7e+12", "log10_rate_constant_per_s": {"rev-vdW-DF2": [12.9, 12.9, 12.9], "r²SCAN+rVV10": [12.8, 12.8, 12.8], "optB88-vdW": [12.9, 12.9, 12.9], "RPBE": [12.9, 12.9, 12.9], "range": [0.1, 0.1, 0.1], "range_without_RPBE": [0.1, 0.1, 0.1]}}, "backward": {"rev-vdW-DF2_zero_point_change_to_the_top_eV": -0.01, "rev-vdW-DF2_prefactor_over_the_top_at_300_°C_per_s": "1.0e+14", "log10_rate_constant_per_s": {"rev-vdW-DF2": [-3.8, -0.6, 1.6], "r²SCAN+rVV10": [-5.9, -2.4, 0.1], "optB88-vdW": [-3.3, -0.2, 2.0], "RPBE": [-1.8, 1.0, 3.0], "range": [4.1, 3.4, 2.9], "range_without_RPBE": [2.6, 2.2, 1.9]}}, "from_the_gas": {"about": "Of an ideal gas that is trapped at every collision, and then either leaves or takes this step, on 15 sites a nm².", "collisions_per_site_and_s_at_10_Pa": [13000.0, 12000.0, 11000.0], "log10_chance_per_collision": {"rev-vdW-DF2": [0.0, 0.0, 0.0], "r²SCAN+rVV10": [0.0, 0.0, 0.0], "optB88-vdW": [0.0, 0.0, 0.0], "RPBE": [-2.0, -1.8, -1.7], "range": [2.0, 1.8, 1.7], "range_without_RPBE": [0.0, 0.0, 0.0]}}}, "in_rev-vdW-DF2": {"apart": {"HCl*": "Cl to 1 Ru", "Cl*": "Cl to 1 Al and 2 Ru", "H*": "H to 2 Ru"}, "along_the_path": {"before": {"eV_against_the_top_on_the_structures_mesh": -0.02, "parting_Cl1–H2_Å": 1.3, "bonded": "Cl to 1 Ru"}, "top": {"eV_against_the_top_on_the_structures_mesh": 0.0, "parting_Cl1–H2_Å": 1.32, "bonded": "Cl to 1 Ru"}, "after": {"eV_against_the_top_on_the_structures_mesh": -1.69, "parting_Cl1–H2_Å": 3.2, "bonded": "Cl to 2 Ru; H to 2 Ru"}}, "at_the_top": {"bonds_to_the_slab_Å": {"Cl1–Ru(s)": [2.65]}, "own_bonds_Å": {"Cl1–H2": 1.32}, "bader_charge_e": -0.0, "bader_charges_e": {"Cl1": -0.29, "H2": 0.29}, "work_function_eV": {"clean": 4.91, "with_it": 4.69}, "d_band_centre_of_the_bonded_atoms_when_clean_eV": -0.83, "largest_move_of_a_slab_atom_Å": 0.09, "wavenumbers_cm-1": "244i 56 62 119 199 2484", "structure_Å": "Cl1 0.00 0.00 2.70; H2 0.74 1.05 2.39; Ru(s) -0.13 -0.17 0.06"}}, "notes": ["No barrier was sought between the gas and its adsorbed state."], "run_times": ["a search for a fragment's poses with the learned potential PET-MAD (66 atoms): 145 s on 16 vCPUs (AMD EPYC).", "a search for a step's saddles with the learned potential PET-MAD (66 atoms): 739 s on 16 vCPUs (Intel Xeon).", "rev-vdW-DF2 search for a saddle and its ends in our DFT code, with the learned potential PET-MAD choosing the steps, 2 runs (66 atoms): 418 to 452 s each on 16 vCPUs (AMD EPYC, Intel Xeon).", "rev-vdW-DF2 relaxation of a slab in our DFT code (64 atoms): 22 s on 16 vCPUs (AMD EPYC).", "rev-vdW-DF2 single point on a slab in our DFT code, with a search for lower electronic states, 3 runs (64 to 66 atoms): 40 to 566 s each on 16 vCPUs (AMD EPYC, Intel Xeon).", "r²SCAN+rVV10 single point on a slab in our DFT code, with a search for lower electronic states, 2 runs (64 to 66 atoms): 60 to 87 s each on 16 vCPUs (AMD EPYC).", "optB88-vdW single point on a slab in our DFT code, with a search for lower electronic states, 2 runs (64 to 66 atoms): 32 to 61 s each on 16 vCPUs (AMD EPYC, Intel Xeon).", "RPBE single point on a slab in our DFT code, with a search for lower electronic states, 2 runs (64 to 66 atoms): 16 to 22 s each on 16 vCPUs (AMD EPYC, Intel Xeon).", "searches for saddles and their ends with a learned potential, and not DFT (66 atoms): 21 s on one shared H100.", "rev-vdW-DF2 force constants of an adsorbate by finite differences in our DFT code (66 atoms): 215 s on 16 vCPUs (Intel Xeon)."]}